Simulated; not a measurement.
{"fragment": "CH3CO", "formula": "C2H3O", "face": "Ni(111)", "about": "Part of a network of reactions for the thermal atomic layer deposition of Ni on itself. The slab was cut from the crystal at rev-vdW-DF2's lattice (a = 3.497 Å), and is 6.1 Å thick, with its lowest 50% of atoms held. It's a magnet in rev-vdW-DF2, with up to 0.7 μB on an atom, and the learned potentials that proposed its structures take no spin. In rev-vdW-DF2's tests of this slab with Cl, CO and an adatom, a finer k-mesh than the energies' moved an energy of adsorption by up to 0.01 eV (0.8%), a wider cell (where the site was the same) by 0.007 eV (0.4%), and more held layers by 0.01 eV (0.6%), where the percentages are of those energies' mean size. r²SCAN+rVV10 makes the clean slab a stronger magnet than rev-vdW-DF2 does (0.81 μB an atom against 0.65), and can stand apart on it: counted from CH₄ and H₂, it puts a C atom 0.48 eV higher, against at most 0.13 on the pure metals without spin.", "method": "Plane-wave PAW DFT. rev-vdW-DF2 made the structures and vibrations, from starts that learned potentials proposed, and r²SCAN+rVV10, optB88-vdW and RPBE are single points on those structures. optB88-vdW is close kin to rev-vdW-DF2, so their agreement shows little, and RPBE has no dispersion, so it binds large fragments too weakly. A star marks what is adsorbed. Each fragment is alone in its cell on a clean face, where a film that grows is crowded and rough. Energies are electronic, with no zero-point energy unless they say so. The slab is Ni64, with its lowest 32 atoms held, in a cell of 0.85 nm² by 22.5 Å, with a dipole correction. Its k-mesh is 2×2 shifted for structures and 3×3 shifted for energies, which are extrapolated from a Gaussian smearing of 0.2 eV. Each energy had a search for lower electronic states. rev-vdW-DF2's also tested for a magnet, and the other methods have spin only where it found one. Free molecules and solids were relaxed in rev-vdW-DF2 too, in cells and meshes of their own, and each method has one cutoff for them and the slab. Atoms count as bonded within 1.22 times the sum of their covalent radii plus 0.1 Å, and hollows of different stacking aren't told apart. Wavenumbers are with the slab held still, so by the reduced mass the stretch of a bond to one of its atoms is too low, by up to about half where that atom is much the lighter.", "search": "The learned potential PET-MAD relaxed 112 starts, which were made by docking it at random sites. It then tried 64 changes to the lowest. Another learned potential relaxed 144 more starts. DFT relaxed 3 of the proposed structures.", "known_errors": ["Against 9 binding energies of H, O and small molecules on Ru, Rh and Ir, derived from measurements, the mean absolute error was 0.33 eV (29% of the mean size) in rev-vdW-DF2, 0.49 (43%) in r²SCAN+rVV10, 0.33 (29%) in optB88-vdW and 0.29 (25%) in RPBE. In rev-vdW-DF2, all of them were too strong. RPBE's error is mostly that of NH₃ and two alkanes, which it binds too weakly or not at all. In rev-vdW-DF2, 7 differences between them of over 0.2 eV (0.61 on average) were 25% off, and 100% had the right sign. So rev-vdW-DF2 missed our pass mark (0.2 eV and 25%, with differences under 50% off and 85% right in sign). Trends between faces are barely tested. No measured case had a halogen, a precursor or a large ligand, or was on Mo or a compound.", "A random 75 early fragments were searched again, about three times as hard and from another seed. In rev-vdW-DF2 that found a state over 0.1 eV lower (3% of a mean formation energy) in 6 of them, by at most 0.8 eV. The larger ones among them had had about 50 to 65 starts on PET-MAD, where later ones have 112."], "first_starts_that_became_something_else_on_PET-MAD": {"CH2CO* + H*": 4}, "formation_energy_eV": {"reaction": "2 CH4(g) + H2O(g) → CH3CO* + 3.5 H2(g)", "rev-vdW-DF2": 1.72, "r²SCAN+rVV10": 1.95, "optB88-vdW": 1.65, "RPBE": 2.73, "range": "1.08 eV, 54% of their mean size (0.30 eV without RPBE)", "signs": "agree"}, "in_rev-vdW-DF2": {"bonded": "C to 2 Ni; O to 1 Ni", "bonds_to_the_slab_Å": {"C5–Ni(s)": [1.97, 1.97], "O6–Ni(s)": [1.93]}, "own_bonds_Å": {"C1–H2": 1.1, "C1–H3": 1.1, "C1–H4": 1.1, "C1–C5": 1.51, "C5–O6": 1.29}, "bader_charge_e": -0.39, "bader_charges_e": {"C1": 0.02, "H2": 0.02, "H3": 0.04, "H4": 0.04, "C5": 0.5, "O6": -1.01}, "work_function_eV": {"clean": 5.33, "with_it": 4.92}, "d_band_centre_of_the_bonded_atoms_when_clean_eV": -1.46, "moment_of_the_cell_μB": {"clean": 41.45, "with_it": 40.35}, "largest_move_of_a_slab_atom_Å": 0.11, "wavenumbers_cm-1": "104 116 136 151 226 286 325 562 915 928 1033 1290 1323 1393 1401 2919 2987 3013", "poses_and_their_eV_above_it_on_the_structures_mesh": [["C to 2 Ni; O to 1 Ni", 0.0], ["C to 1 Ni; O to 1 Ni", 0.06]], "structure_Å": "C1 0.00 0.00 2.80; H2 0.90 -0.54 2.49; H3 -0.62 -0.66 3.43; H4 0.29 0.88 3.41; C5 -0.82 0.47 1.62; O6 -1.90 1.10 1.89; Ni(s) 0.06 1.36 0.09; Ni(s) -1.15 -0.73 0.09; Ni(s) -2.49 1.43 0.09"}, "run_times": ["a search for a fragment's poses with the learned potential PET-MAD (70 atoms): 373 s on 16 vCPUs (Intel Xeon).", "relaxations with a learned potential, and not DFT (70 atoms): 26 s on one shared H100.", "rev-vdW-DF2 relaxation of a slab, 4 runs (64 to 70 atoms): 78 to 417 s each on 16 vCPUs (AMD EPYC, Intel Xeon).", "rev-vdW-DF2 single point on a slab, with a search for lower electronic states, 4 runs (64 to 70 atoms): 145 to 183 s each on 16 vCPUs (AMD EPYC, Intel Xeon).", "r²SCAN+rVV10 single point on a slab, with a search for lower electronic states, 2 runs (64 to 70 atoms): 550 to 597 s each on 16 vCPUs (Intel Xeon).", "optB88-vdW single point on a slab, with a search for lower electronic states, 2 runs (64 to 70 atoms): 158 to 501 s each on 16 vCPUs (AMD EPYC, Intel Xeon).", "RPBE single point on a slab, with a search for lower electronic states, 2 runs (64 to 70 atoms): 132 to 316 s each on 16 vCPUs (AMD EPYC, Intel Xeon).", "rev-vdW-DF2 force constants of an adsorbate by finite differences in the DFT code (70 atoms): 659 s on 16 vCPUs (AMD EPYC)."]}